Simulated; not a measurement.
{"formula": "SrAcGaS4", "space_group": "P2_1/m", "property": "Bader charges", "method": {"name": "r²SCAN+rVV10, with Bader's analysis of the density", "program": "our DFT code", "known_error": "In our tests on over 100 crystals, our DFT code's and VASP's mean charges of an element differed by 0.01 e in the median, and by about 0.3 e at most, in perchlorates, where our DFT code's match a calculation with all the electrons."}, "notes": ["A Bader charge is not an oxidation state: in a salt it's usually smaller, and in an alloy it also counts how the atoms share the space.", "Our own script averages the atoms' charges, and gives any maximum of the density on a bond between two like atoms of a non-metal or metalloid to those atoms.", "The values leave out spin–orbit coupling.", "The remaining notes are on the crystal's structure and ground state.", "The gap in r²SCAN+rVV10 is typically 20 to 30% too narrow, by our tests."], "values": {"mean_charges_e": {"Sr": 1.59, "Ga": 1.25, "Ac": 2.09, "S": -1.23}, "mean_basin_volumes_Å3": {"Sr": 19.4, "Ga": 11.6, "Ac": 23.9, "S": 30.3}}, "structure": {"cell": {"a": 6.719, "b": 6.655, "c": 8.271, "beta": 107.8}, "sites": [["Sr", "2e", 0.2349, 0.25, 0.4333], ["Ga", "2e", 0.7264, 0.25, 0.7973], ["Ac", "2e", 0.2743, 0.25, 0.9446], ["S", "2e", 0.9057, 0.25, 0.0812], ["S", "2e", 0.925, 0.25, 0.623], ["S", "4f", 0.5017, 0.0076, 0.2569]], "relaxed_in": "r²SCAN+rVV10", "starting_structure": "a calculated one from the Alexandria database"}, "ground_state": {"method": "r²SCAN+rVV10", "program": "our DFT code", "energy_above_hull_meV_per_atom": 38, "magnetic_order": "none"}, "run_times": {"this_property": ["Our DFT code, r²SCAN+rVV10 single point with Bader charges (14 atoms, 120 k-points): 29 s on 16 vCPUs (Intel Xeon)."]}}